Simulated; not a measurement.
{"formula": "Ti3NbN", "space_group": "C2/m", "property": "Bader charges", "method": {"name": "r²SCAN, with Bader's analysis of the density", "program": "our DFT code", "known_error": "In our tests on over 100 crystals, our DFT code's and VASP's mean charges of an element differed by 0.01 e in the median, and by about 0.3 e at most, in perchlorates, where our DFT code's match a calculation with all the electrons."}, "notes": ["Sites are numbered by element in the order of the structure's list, and are given only where an element's atoms differ by 0.05 e or more.", "A Bader charge is not an oxidation state: in a salt it's usually smaller, and in an alloy it also counts how the atoms share the space.", "Our own script averages the atoms' charges, and gives any maximum of the density on a bond between two like atoms of a non-metal or metalloid to those atoms.", "Electrons between the atoms, as in an electride, count as an atom's unless the density has a maximum there."], "values": {"mean_charges_e": {"Ti": 1.03, "Nb": -1.11, "N": -1.98}, "charges_of_unlike_sites_e": {"Ti1": 1.12, "Ti2": 0.77, "Ti3": 1.2}, "mean_basin_volumes_Å3": {"Ti": 12.2, "Nb": 23.8, "N": 12.0}}, "structure": {"cell": {"a": 9.836, "b": 4.307, "c": 7.313, "beta": 111.03}, "sites": [["Ti", "4i", 0.0963, 0, 0.1975], ["Ti", "4i", 0.1409, 0, 0.6605], ["Ti", "4i", 0.3544, 0, 0.0629], ["Nb", "4i", 0.3831, 0, 0.553], ["N", "4i", 0.1292, 0, 0.9374]], "relaxed_in": "r²SCAN", "starting_structure": "a calculated one from the Alexandria database"}, "ground_state": {"method": "r²SCAN", "program": "our DFT code", "energy_above_hull_meV_per_atom": 73, "magnetic_order": "none"}, "run_times": {"this_property": ["Our DFT code, r²SCAN single point with Bader charges (10 atoms, 756 k-points, spin-polarised): 60 s on 16 vCPUs (AMD EPYC)."]}}